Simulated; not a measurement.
{"material": "Pm-3m FeCo(110) on Fm-3m Ni(110)", "family": "joints between two conductors", "design": {"substrate": "Ni", "film": "FeCo", "fit": 1}, "method": "One abrupt interface between two stoichiometric slabs in vacuum, at 0 K, with the film strained to the substrate. Indices are on the axes of each space group's standard setting. Each crystal was relaxed beforehand in r²SCAN+rVV10 in VASP. The learned potential PET-MAD ranked its faces and endings, and with D3 chose the arrangement, and but for magnetic metals and some other magnets set the film's thinning and inner displacements and each slab's far face, which DFT holds as they are. r²SCAN+rVV10 in our DFT code (PAW, 480 eV, dipole correction) relaxed up to 6 Å on each side of the interface, and the same atoms of each slab alone, for up to three pairs of endings. The values are those of the pair with the highest work of separation less the cost of its two cuts, which is the potential's less what the bare slabs gain in DFT.", "check_against_measurements": {"summary": "The works were compared with published values for 30 pairs. The 6 pairs of solid elements, whose values rest on estimated surface energies, were 0.27 J/m² off (root mean square), but the 24 of a metal on a carbide, nitride or boride, mostly measured as liquid drops and then raised by 28% (the median by which the solid metals' calculated surface energies exceed their liquids' measured surface tensions), were 1.3 J/m² too high on average, and their differences hardly beat predicting none (1.15 against 1.26 J/m²). The work functions of 41 faces, nearly all of elements, were 0.31 eV off, and 0.11 eV too low on average. Works between other compounds, and the distance, are unchecked. About a fifth of the library was added after this comparison: most of its magnets, ordered alloys and semimetals, every crystal of over 24 atoms, and those with Pr, Nd or a noble gas.", "properties": {"work of separation": {"bar": "missed, with an error in a change of 1.18 J/m², against a bar of 0.45 and 1.44 for predicting no change", "least_change_taken_as_resolved": "1.45 J/m²"}, "contact potential": {"bar": "missed, with an error in a change of 0.41 eV, against a bar of 0.30 and 0.82 for predicting no change", "least_change_taken_as_resolved": "0.45 eV"}}}, "warnings": ["Nothing tests how far the two crystals would react in time, or whether this interface could be grown. Other faces, endings or oxygen contents can give very different values."], "substrate": {"formula": "Ni", "space_group": "Fm-3m", "lattice_lengths_A": [3.469, 3.469, 3.469], "face": "(110)", "cells_in_the_ending": 1, "outer_planes_before_relaxing": "Ni, Ni at 1.2 Å, Ni at 2.5 Å", "bare_work_function_eV": 4.33}, "film": {"formula": "FeCo", "space_group": "Pm-3m", "lattice_lengths_A": [2.828, 2.828, 2.828], "face": "(110)", "cells_in_the_ending": 1, "outer_planes_before_relaxing": "FeCo, FeCo at 2.0 Å", "on_the_relaxed_bare_face": "each element's outermost atom lies at a depth of 0.0 Å for Fe and 0.1 Å for Co", "note": "The lattice lengths are the unstrained crystal's, and the bare levels the strained film's.", "bare_work_function_eV": 5.02}, "fit": "3 cells of FeCo(110) on 4 of Ni(110), with [1-11] along [1-10], in 34.0 Å² and 76 atoms; the film is strained by +0.2% and +0.2% in the plane and −0.2% along its normal", "values": {"work_of_separation_J_per_m2": 4.35, "shortest_distance_across_A": 2.27, "contact_potential_eV": 0.7}, "standard_errors": {}, "definitions": {"work_of_separation_J_per_m2": "The energy to part the interface into two relaxed slabs, with the film still strained.", "shortest_distance_across_A": "The shortest distance between an atom of the substrate and one of the film.", "contact_potential_eV": "The film's work function less the substrate's, on the bare faces that join."}, "search": ["the learned potential PET-MAD, with D3's dispersion, relaxed 32 placings, and has a work of separation of 4.95 J/m² for this one", "FeCo ends, before relaxing and in one cell of its face, in FeCo, FeCo at 2.0 Å", "the potential has no spin, and was given Cr in place of Fe and Ni in place of Co", "in the search, ferromagnetic Ni kept its bulk's structure throughout", "in the search, ferromagnetic FeCo kept its bulk's structure throughout"], "other_endings": [], "bonding": "shortest distance across 2.27 Å (Fe–Ni, the film's atom first); contacts within 1.17 times their covalent radii and 0.7 Å of both atoms' shortest: Fe–Ni 20.6 per nm² at 2.27–2.89 Å, Co–Ni 11.8 per nm² at 2.31–2.38 Å", "structure": {"cell_A": [[4.906, 0.0, 0.0], [0.0, 6.938, 0.0], [0.0, 0.0, 36.0]], "symbols": "Ni Ni Ni Ni Ni Ni Ni Ni Ni Ni Ni Ni Ni Ni Ni Ni Ni Ni Ni Ni Ni Ni Ni Ni Ni Ni Ni Ni Ni Ni Ni Ni Ni Ni Ni Ni Ni Ni Ni Ni Fe Co Fe Co Fe Co Fe Co Fe Co Fe Co Fe Co Fe Co Fe Co Fe Co Fe Co Fe Co Fe Co Fe Co Fe Co Fe Co Fe Co Fe Co", "substrate_atoms": 40, "positions_from_the_learned_potential_A": [[1.23, 1.73, 6.55], [0.0, 0.0, 7.77], [1.23, 1.73, 9.0], [0.0, 3.47, 10.22], [1.23, 1.73, 11.45], [0.0, 0.0, 12.68], [1.23, 1.73, 13.9], [0.0, 0.0, 15.13], [1.23, 1.73, 16.36], [0.0, 0.0, 17.58], [1.23, 5.2, 6.55], [0.0, 3.47, 7.77], [1.23, 5.2, 9.0], [0.0, 6.94, 10.22], [1.23, 5.2, 11.45], [0.0, 3.47, 12.68], [1.23, 5.2, 13.9], [0.0, 3.47, 15.13], [1.23, 5.2, 16.36], [0.0, 3.47, 17.58], [3.68, 1.73, 6.55], [2.45, 0.0, 7.77], [3.68, 1.73, 9.0], [2.45, 3.47, 10.22], [3.68, 1.73, 11.45], [2.45, 0.0, 12.68], [3.68, 1.73, 13.9], [2.45, 0.0, 15.13], [3.68, 1.73, 16.36], [2.45, 0.0, 17.58], [3.68, 5.2, 6.55], [2.45, 3.47, 7.77], [3.68, 5.2, 9.0], [2.45, 6.94, 10.22], [3.68, 5.2, 11.45], [2.45, 3.47, 12.68], [3.68, 5.2, 13.9], [2.45, 3.47, 15.13], [3.68, 5.2, 16.36], [2.45, 3.47, 17.58], [2.05, 4.62, 29.45], [1.23, 6.94, 29.45], [0.41, 5.78, 27.46], [2.86, 5.78, 27.46], [2.05, 4.62, 25.46], [1.23, 6.94, 25.46], [0.41, 5.78, 23.47], [2.86, 5.78, 23.47], [2.05, 4.62, 21.47], [1.23, 6.94, 21.47], [0.41, 5.78, 19.47], [2.86, 5.78, 19.47], [3.68, 6.94, 29.45], [2.86, 2.31, 29.45], [2.05, 1.15, 27.46], [4.5, 1.15, 27.46], [3.68, 6.94, 25.46], [2.86, 2.31, 25.46], [2.05, 1.15, 23.47], [4.5, 1.15, 23.47], [3.68, 6.94, 21.47], [2.86, 2.31, 21.47], [2.05, 1.15, 19.47], [4.5, 1.15, 19.47], [0.41, 2.31, 29.45], [4.5, 4.62, 29.45], [3.68, 3.47, 27.46], [1.23, 3.47, 27.46], [0.41, 2.31, 25.46], [4.5, 4.62, 25.46], [3.68, 3.47, 23.47], [1.23, 3.47, 23.47], [0.41, 2.31, 21.47], [4.5, 4.62, 21.47], [3.68, 3.47, 19.47], [1.23, 3.47, 19.47]], "relaxed_positions_A": [[1.23, 1.73, 6.55], [0.0, 0.0, 7.77], [1.23, 1.73, 9.0], [0.0, 3.47, 10.22], [1.23, 1.73, 11.45], [0.0, 0.0, 12.66], [1.23, 1.74, 13.89], [-0.0, -0.0, 15.1], [1.24, 1.74, 16.35], [0.01, 0.04, 17.46], [1.23, 5.2, 6.55], [0.0, 3.47, 7.77], [1.23, 5.2, 9.0], [0.0, 6.94, 10.22], [1.23, 5.2, 11.45], [0.0, 3.47, 12.67], [1.23, 5.2, 13.89], [0.01, 3.48, 15.12], [1.22, 5.2, 16.38], [0.01, 3.44, 17.55], [3.68, 1.73, 6.55], [2.45, 0.0, 7.77], [3.68, 1.73, 9.0], [2.45, 3.47, 10.22], [3.68, 1.73, 11.45], [2.45, 0.0, 12.67], [3.68, 1.74, 13.9], [2.46, -0.02, 15.1], [3.67, 1.75, 16.35], [2.47, -0.01, 17.47], [3.68, 5.2, 6.55], [2.45, 3.47, 7.77], [3.68, 5.2, 9.0], [2.45, 6.94, 10.22], [3.68, 5.2, 11.45], [2.45, 3.47, 12.67], [3.68, 5.2, 13.89], [2.46, 3.48, 15.12], [3.69, 5.18, 16.39], [2.43, 3.46, 17.55], [2.0, 4.62, 29.38], [1.19, 6.94, 29.38], [0.37, 5.78, 27.38], [2.82, 5.78, 27.38], [2.0, 4.62, 25.39], [1.19, 6.94, 25.39], [0.38, 5.79, 23.39], [2.83, 5.79, 23.4], [2.02, 4.64, 21.42], [1.18, 6.94, 21.35], [0.45, 5.7, 19.29], [2.86, 5.73, 19.41], [3.64, 6.94, 29.38], [2.82, 2.31, 29.38], [2.0, 1.15, 27.38], [4.46, 1.15, 27.38], [3.64, 6.94, 25.39], [2.82, 2.31, 25.39], [1.99, 1.14, 23.39], [4.45, 1.15, 23.4], [3.64, 6.94, 21.34], [2.8, 2.29, 21.43], [1.91, 1.23, 19.29], [4.4, 1.2, 19.39], [0.37, 2.31, 29.38], [4.46, 4.62, 29.38], [3.64, 3.47, 27.38], [1.19, 3.47, 27.38], [0.37, 2.31, 25.39], [4.46, 4.62, 25.39], [3.64, 3.47, 23.4], [1.18, 3.47, 23.41], [0.35, 2.29, 21.42], [4.48, 4.64, 21.44], [3.65, 3.47, 19.53], [1.19, 3.47, 19.58]], "largest_force_eV_per_A": 0.044}, "run_times": ["structure search with the learned potential PET-MAD and D3 (76 atoms): 53 s on 16 vCPUs (Intel Xeon).", "r²SCAN+rVV10 relaxation of a slab in our DFT code, 3 runs (36 to 76 atoms): 181 to 3,667 s each on 16 vCPUs (Intel Xeon).", "r²SCAN+rVV10 single point of a slab in our DFT code, 3 runs (36 to 76 atoms): 72 to 4,777 s each on 16 vCPUs (Intel Xeon)."]}